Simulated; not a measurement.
{"formula": "Rb3Na3MnBr8", "space_group": "R-3m", "property": "refractive index and optical absorption", "method": {"name": "r²SCAN+U+rVV10 by independent particles, moved to HSE06's gap, without excitons, local fields, phonons or spin–orbit coupling", "program": "dft", "known_error": "We have no test on magnets, and in our tests on 54 other crystals with direct gaps over 1.2 eV, it missed the refractive index measured below the gap by 3% on average."}, "notes": ["In a magnet one shift for all transitions is crude, and those within an ion's own shell, which colour many such crystals, are missing.", "The onsets share the error of HSE06's gap. We have no test on such salts of divalent manganese, and in our tests on ten ionic halides without moments, to which it gave 4 to 6 eV, HSE06 was 1.1 to 2.6 eV narrower than the measured band gap.", "The remaining notes are on the crystal's structure and ground state.", "In our tests on five chlorides and bromides, the gap in r²SCAN with a U was up to 1.5 eV too narrow.", "r²SCAN+U+rVV10 can choose the wrong magnetic order, or give one to a crystal that really has none."], "caution": "The crystal's structure or ground state is in some doubt; see the notes after the results.", "structure": {"cell": {"a": 8.565, "c": 23.365}, "sites": [["Rb", "9d", 0.5, 0, 0.5], ["Na", "9e", 0.5, 0, 0], ["Mn", "3a", 0, 0, 0], ["Br", "6c", 0, 0, 0.2636], ["Br", "18h", 0.1537, 0.8463, 0.0651]], "relaxed_in": "r²SCAN+U+rVV10 (U = 1.7 eV on Mn)", "starting_structure": "a calculated one from the Alexandria database"}, "values": {"refractive_index_at_long_wavelengths": 1.67, "electronic_permittivity": 2.78, "refractive_index_at_589_nm": 1.69, "refractive_index_at_589_nm_by_polarisation": {"across c": 1.69, "along c": 1.7}, "birefringence_at_long_wavelengths": 0.01, "birefringence_at_589_nm": 0.011, "abbe_number": 35, "onset_of_direct_absorption_at_1_per_μm_eV": 5.23, "onset_above_band_gap_eV": 0.68, "onset_of_direct_absorption_at_10_per_μm_eV": 5.88, "direct_absorption_at_589_nm_per_μm": 0, "efficiency_of_an_ideal_solar_cell_0.5_μm_thick_by_direct_absorption_percent": 0.0}, "ground_state": {"method": "r²SCAN+U+rVV10", "program": "dft", "energy_above_hull_meV_per_atom": 43, "magnetic_order": "ferromagnetic", "kind_of_order_is_decided_in_this_method": false}, "notes_on_the_results": {"notes": ["Every transition is moved up by 0.69 eV, which makes the least direct gap 4.57 eV, as in HSE06. That is also its band gap, to within 0.02 eV.", "The transition across r²SCAN+U+rVV10's least direct gap, at Γ, is forbidden or nearly so: its Kane energy 2|p|²/m is under 0.01 eV. The first transition at that point whose mean Kane energy is 1 eV or more lies 0.60 eV higher.", "Direct absorption that is under 1 per μm, but can still matter in a thick piece, begins at the least direct gap of 4.57 eV.", "Some polarisation reaches 1 per μm at 5.20 eV, and at 5.30 eV all of them do, a spread of 0.11 eV. By axis, it is first reached at 5.20 eV across c and 5.30 eV along c.", "Up to 12 eV, the mean ε₂, smoothed by 0.1 eV, has peaks of 1.7 at 6.5 eV, 3.7 at 8.4 eV and 4.6 at 10.8 eV.", "The remaining notes are on the crystal's structure and ground state.", "The magnetic order is undecided, since the lowest states are too close to rank with confidence. The spins lie 8.6 Å or more apart and hardly couple, so they would be paramagnetic at all but the lowest temperatures.", "The gap depends on the order: in r²SCAN+U+rVV10 and on the same k-points, another state, with opposed spins and no net moment, has a gap that is 0.14 eV wider."]}, "run_times": {"this_property": ["HSE06 single point with band energies (15 atoms, 16 k-points, bands at 2 k-points, spin-polarised): 33 s on 16 vCPUs (Intel Xeon).", "r²SCAN+U+rVV10 single point with independent-particle optics (15 atoms, 108 k-points, 156 bands, k·p interpolation between the k-points, spin-polarised): 69 s on 16 vCPUs (Intel Xeon).", "r²SCAN+U+rVV10 single point with independent-particle optics (15 atoms, 108 k-points, 1 k-point for the optics, 46 empty bands, spin-polarised): 45 s on 16 vCPUs (Intel Xeon).", "Together these used 39 vCPU-minutes."]}}